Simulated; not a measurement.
{"formula": "CoAl", "space_group": "Pm-3m", "property": "surface energy and work function", "of": {"face": "(1 0 0)", "termination": "half a plane of Al, with Co at 1.44 Å beneath it as cut"}, "method": {"name": "r²SCAN on a slab", "program": "dft", "known_error": "In our r²SCAN tests on four faces of Fe and Ni, work functions were 0.25 to 1.0 eV too low, and Fe's mean surface energy matched measurement; other magnets' are untested."}, "notes": ["The slab was started in the crystal's magnetic order, and no other was tried at the face.", "The surface stress is rough: in our test on one face of a metal, it went from 0.8 to 1.9 N/m with the mesh and the thickness.", "The moments are sizes, for each element's outermost atoms, however deep those lie. Each is within a sphere whose radius is about 0.4 of its atom's shortest bond, so a change in that bond at the face changes the value by that alone.", "The cut leaves half of one plane on each side, and a face that ends in a whole plane can have very different values.", "The slab is bare and stoichiometric. A learned potential (PET-OMat) chose its cut and starting positions, from which r²SCAN relaxed it. A reconstruction may have been missed, and no other thickness was tried.", "The remaining notes are on the crystal's structure and ground state.", "r²SCAN can give a metal moments that are too large, or that the real one lacks, and can choose the wrong order."], "caution": "The crystal's structure or ground state is in some doubt; see the notes after the results.", "values": {"surface_energy_J_per_m2": 3.06, "work_function_eV": 4.36, "tensile_surface_stress_averaged_over_directions_N_per_m": 2.7, "outer_atoms_move_out_from_slab_middle_A": {"Al": -0.11}, "moment_within_spheres_of_topmost_atoms_μB": {"Co": 1.08}, "their_moment_within_spheres_in_the_crystal_μB": {"Co": 0.59}}, "structure": {"cell": {"a": 2.834}, "sites": [["Co", "1a", 0, 0, 0], ["Al", "1b", 0.5, 0.5, 0.5]], "relaxed_in": "r²SCAN", "starting_structure": "a calculated one from the Materials Project", "slab": {"atoms": 32, "thickness_A": 11.5, "surface_cell": {"a": 5.62, "b": 5.62, "gamma": 90.0}}}, "ground_state": {"method": "r²SCAN", "program": "dft", "energy_above_hull_meV_per_atom": 0, "magnetic_order": "antiferromagnetic"}, "notes_on_the_results": {"notes": ["The cut breaks 50.7 Co–Al (2.45 Å), 25.3 Al–Al (2.81 to 2.88 Å) and 12.7 Co–Co (2.88 Å) bonds per nm², for the two new faces together.", "Another cut of this face gives 2.91 J/m², as the mean of its two sides.", "The remaining notes are on the crystal's structure and ground state.", "In its magnetic order, a distortion strains the crystal by up to 1.7%, which is averaged out in the structure that is given."]}, "run_times": {"this_property": ["The learned potential PET-OMat, first guess at the structure, which DFT may not use (4 atoms): 14 s on 4 vCPUs (Intel Xeon).", "The learned potential PET-OMat, screening and relaxations of candidate slabs, 3 runs (at most 96 atoms): from 29 s (1 face) to 66 s (7 faces) on 16 vCPUs, summing to 2.1 min.", "r²SCAN relaxation in a fixed cell, 4 runs (spin-polarised, cell with vacuum): from 99 s (12 atoms, 130 k-points, 4 steps) to 11 min (28 atoms, 60 k-points, 5 steps) on 16 vCPUs, summing to 23 min.", "r²SCAN relaxation in a fixed cell (28 atoms, 60 k-points, spin-polarised, cell with vacuum, 7 steps): 16 min on 32 vCPUs (AMD EPYC).", "r²SCAN single point, 6 runs (spin-polarised): from 42 s (8 atoms, 2,300 k-points) to 7.7 min (28 atoms, 112 k-points, cell with vacuum) on 16 vCPUs (AMD EPYC), summing to 20 min.", "r²SCAN single point, 3 runs (4 atoms, spin-polarised): from 17 s (4,508 k-points) to 64 s (4,480 k-points) on 4 vCPUs (AMD EPYC), summing to 1.8 min.", "r²SCAN relaxation in a fixed cell, with its SCF unconverged (28 atoms, 60 k-points, spin-polarised, cell with vacuum, 2 steps): 38 min on 16 vCPUs (AMD EPYC).", "Together these used 31 vCPU-hours.", "These runs were for 5 cuts of its faces together."]}}